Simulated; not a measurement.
{"formula": "AcAlRuO6", "space_group": "P-31c", "property": "refractive index and optical absorption", "method": {"name": "r²SCAN by independent particles, moved to HSE06's gap, without excitons, local fields, phonons or spin–orbit coupling", "program": "dft", "known_error": "We have no test on magnets, and in our tests on 54 other crystals with direct gaps over 1.2 eV, it missed the refractive index measured below the gap by 3% on average."}, "notes": ["Spin–orbit coupling, which is left out, may change the gap and this spectrum.", "The onsets share the error of HSE06's gap. In our one test on a magnet of a 4d or 5d metal HSE06's gap was about 2 eV wider than the measured one, and in 44 magnetic insulators of 3d metals it missed by 0.7 eV on average.", "The remaining notes are on the crystal's structure and ground state.", "The magnetic orders were compared without spin–orbit coupling, which is strong on Ru, and can change which is lowest.", "r²SCAN can choose the wrong magnetic order, or give one to a crystal that really has none."], "caution": "Some of these results are doubtful; see the notes after them.", "values": {"refractive_index_at_long_wavelengths": 2.47, "electronic_permittivity": 6.09, "refractive_index_at_589_nm": 2.47, "refractive_index_at_589_nm_by_polarisation": {"across c": 2.5, "along c": 2.4}, "birefringence_at_long_wavelengths": 0.185, "birefringence_at_589_nm": 0.364, "abbe_number": null, "onset_of_direct_absorption_at_1_per_μm_eV": 1.55, "onset_above_band_gap_eV": 0.05, "onset_of_direct_absorption_at_10_per_μm_eV": 1.68, "direct_absorption_at_589_nm_per_μm": 5.8, "efficiency_of_an_ideal_solar_cell_0.5_μm_thick_by_direct_absorption_percent": 29.8}, "structure": {"cell": {"a": 5.065, "c": 10.689}, "sites": [["Al", "2c", "1/3", "2/3", 0.25], ["Ac", "2b", 0, 0, 0], ["Ru", "2d", "2/3", "1/3", 0.25], ["O", "12i", 0.0022, 0.3889, 0.1493]], "relaxed_in": "r²SCAN", "starting_structure": "a calculated one from the Alexandria database"}, "ground_state": {"method": "r²SCAN", "program": "dft", "energy_above_hull_meV_per_atom": 26, "magnetic_order": "antiferromagnetic"}, "notes_on_the_results": {"notes": ["Every transition is moved up by 1.21 eV, which makes the least direct gap 1.53 eV, as in HSE06. The band gap in HSE06 is 1.50 eV, and without phonons nothing is absorbed between the two.", "The transition across r²SCAN's least direct gap is forbidden or nearly so: its Kane energy 2|p|²/m is under 0.01 eV. No transition at that point up to 3.0 eV higher has a mean Kane energy of 1 eV.", "Some polarisation reaches 1 per μm at 1.53 eV, and at 1.62 eV all of them do, a spread of 0.09 eV. By axis, it is first reached at 1.54 eV across c and 1.60 eV along c.", "Up to 9 eV, the mean ε₂, smoothed by 0.1 eV, has peaks of 2.5 at 1.8 eV, 4.7 at 2.8 eV, 5.8 at 4.0 eV and 5.3 at 7.4 eV.", "Light of 589 nm lies above the direct gap, so the index there is the real part of a complex one, which we haven't tested and which can change fast with the wavelength. The mean index rises by 0.2139 from 656 to 486 nm, for an Abbe number of 6.9, which doesn't count, since the crystal absorbs at or near those wavelengths.", "Sunlight (AM1.5G) offers 29.1 mA/cm² above the band gap of 1.50 eV, of which a film 500 nm thick on a mirror, with no reflection at its front, absorbs 27.0. With only the radiative loss of a perfect absorber with that gap, a film's efficiency would be 29.8%. That is as uncertain as the absorption near the edge.", "The shift exceeds the gap that it corrects, so the strength of the absorption near the edge is uncertain. Where that absorption is strong, the index is uncertain too, even at long wavelengths. In a magnet one shift for all transitions is crude, and those within an ion's own shell, which colour many such crystals, are missing. Its magnetic order, with its orbitals, has less symmetry than the given structure, and so adds to any difference between polarisations. Domains, or warmth, would average that part out.", "The order of its spins splits polarisations that the given structure makes alike, so the spread of the onsets is unsure, and the birefringence may owe something to that order.", "HSE06 can hold up moments and open a false gap in a compound of a 4d or 5d metal that is really a metal, as many ruthenates and molybdates are.", "The remaining notes are on the crystal's structure and ground state.", "In its magnetic order, a distortion strains the crystal by up to 2.2% and shifts atoms by up to 0.07 Å, which is averaged out in the structure that is given.", "The ground state's band edges weren't searched for again with spin–orbit coupling, so its gap with that may be too wide.", "Without a U, the gap in r²SCAN of a compound with moments on an open d shell can be several times too narrow."]}, "run_times": {"this_property": ["HSE06 single point with band energies (36 atoms, 8 k-points, bands at 2 k-points, spin-polarised): 79 s on 32 vCPUs (Intel Xeon).", "r²SCAN single point with independent-particle optics, 2 runs (36 atoms, 300 k-points, spin-polarised): 4.9 min (1 k-point for the optics, 109 empty bands) and 73 min (172 empty bands, k·p interpolation between the k-points) on 16 vCPUs (Intel Xeon).", "Together these used 21 vCPU-hours."]}}